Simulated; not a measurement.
{"film": "CuAl2", "face": "θ-CuAl₂(101)", "precursor": "[Cu(Me-amd)]2", "co_reactants": ["AlCl3", "H2"], "abbreviations": {"HMe-amd": "N,N'-dimethylacetamidine, C4H10N2", "Me-amd": "N,N'-dimethylacetamidinate, C4H9N2"}, "about": "A calculated cycle of thermal atomic layer deposition (ALD), in growth on one face of the film itself, so it says nothing of nucleation on another material. Its values are calculated, and use a measurement only where they say so. The precursor and the process may never have been tried, and volatility wasn't calculated. * marks an adsorbed species, (g) a gas and (s) a solid. Formulas show which atoms are joined, and no multiple bonds.", "caveat": "In rev-vdW-DF2's tests of this slab with Cl, CO and an adatom, a finer k-mesh than the energies' moved an energy of adsorption by up to 0.03 eV (2.5%), a wider cell (where the site was the same) by 0.01 eV (1.1%), and more held layers by 0.11 eV (10.4%), where the percentages are of those energies' mean size. By rev-vdW-DF2's static energies this ending would take up more Al even at the film's Al-poor limit, so a lone fragment here binds to a face that would probably be partly covered. The film is taken to be this form of the crystal, though it may grow in another, or be amorphous.", "series": ["Thermal ALD on θ-CuAl₂(101) with AlCl3 and then H2, in which the metal's precursor changes", "Thermal ALD on θ-CuAl₂(101) from [Cu(Me-amd)]2, in which the co-reactant changes", "Thermal ALD from [Cu(Me-amd)]2 and AlCl3 and then H2, in which the film or its face changes"], "conditions": "[Cu(Me-amd)]2 at 10 Pa for 2 s, then AlCl3 at 100 Pa for 10 s, then H2 at 100 Pa for 10 s, each followed by 5 s in vacuum. Single Cu(Me-amd) units are in equilibrium with larger molecules, which are taken to land as such units with no barrier. Single AlCl3 units are in equilibrium with larger molecules, which are taken to land as such units with no barrier.", "method": {"slab": "The slab was cut from the crystal at rev-vdW-DF2's lattice (a = 6.044, c = 4.870 Å), and is 6.3 Å thick, with its lowest 42% of atoms held and Al and Cu outermost. In rev-vdW-DF2 its surface energy is 20% above that of the lowest face that was tried, (001), at chemical potentials midway between those of the film's equilibria with its two neighbouring solids.", "dft": "Plane-wave PAW DFT in our DFT code. Each adsorbed fragment and each step was calculated alone on a slab about 11 to 14 Å wide. Learned potentials proposed poses and paths, and rev-vdW-DF2 gave the structures and the adsorbates' harmonic vibrations. r²SCAN+rVV10, optB88-vdW and RPBE are single points on those. optB88-vdW is close kin to rev-vdW-DF2, so their agreement shows little. RPBE has no dispersion, and can leave a molecule unbound on those structures, which acts as a false barrier to its landing, so its kinetics means little for bulky precursors.", "network": "The steps were listed by rule: the loss of each ligand, the scissions of small fragments, chosen transfers of H and of ligands, and the ways to volatile products. A step outside that list may be faster. A metal complex or silane that any of our cycles doses is taken only in the pose in which it lands, even where a step makes it on the face. Some have a form that is lower by 0.2 to about 2 eV, so such a step can be far too slow. A larger ligand breaks down only by the one or two routes that a rough search with the learned potential PET-MAD found easiest, and takes H in one order. That choice matters: for one Ru precursor, adding other cycles' carbon fragments cut the growth 7 to 600 times, and the precursor's own deposition thousands of times. The co-reactant by itself runs on all this cycle's steps, which depend on the precursor's ligands, so its own deposit, and whether growth counts as self-limited, can differ greatly between cycles on one face.", "rates": "Harmonic transition-state theory, on the adsorbates' own modes less a saddle's lowest, with those under 50 cm⁻¹ raised to that, and ideal gases with their full entropy. There's no tunnelling, and equivalent paths count once. Diffusion and a molecule's landing in its adsorbed state are assumed to have no barrier. An atom joins or leaves a solid, with no barrier, as a bare adatom. On a flat face a lone one usually lies well above the solid, so the last ligand may leave more easily at a real step or island. A metal atom can also do so with one of the face's O, as at a kink, and in a further run with one halogen. Either can give etching, which may or may not be real. Where DFT's layers of a compound film's own elements, or of Al or Zn, gather into islands, atoms also pass straight between those and the solids, which can speed etching as well as growth, though a step's values are a lone adatom's. Other atoms first have to leave theirs.", "simulation": "Our own mean-field rate equations, with 15 sites a nm² and nothing fitted to measurements, ran from the clean face for up to 100 cycles. Residues can go on building up for thousands, so even a growth that isn't marked as still changing may later fall, or stop. By-products never return, one with a metal, Si or B but no C or H leaves no faster than its vapour pressure in that functional allows (where it isn't also a reactant, and the calculated solids and 100 Pa of O2 can make it up; RPBE's is often many powers of ten above the others', and can give false etching), and the face keeps its structure. In a cycle, residues stay on top and block the face, and a solid that their chemical potentials favour is only noted. The precursor was also run by itself, on the steps that all its cycles on this face share, and once more with its metal's carbides, nitrides, oxides and phosphides free to grow and one atomic layer of the film within reach. Any carbon of its own can also become graphite, with no barrier, in a third such run, and in no other. In those three its own O, and its N except on a nitride, are crowded as its other fragments are. No other solid has a surface of its own, so the model can miss the growth of an oxide that ends a real window. The cycles ended sooner only where they repeated exactly, or were very slow to integrate. Any others are marked as still changing if their deposit varied by over 5% plus 0.005 atoms a nm² in the last 30, unless they swing. A swing's mean can depend on the time steps. The metal and each calculated compound of the film's two elements can grow, with no barrier to nucleation or to mixing, though a bare metal atom reaches a compound only through its pure solid, and one atomic layer of the earlier film can react in each cycle, or in the whole of a reactant's run by itself. Many windows rest on that depth. Bare foreign adatoms that are under 1e-20 a site name no solid, unless the face also holds islands of them, or bare carbon chains.", "crowding": "A fragment's binding weakens as in DFT's layers of it, or of one with the same two or more atoms other than H, and steeply beyond the densest, which a small cell can make too sharp for a large ligand. Any other, and NH3, is raised by the layer's spreading pressure times its van der Waals footprint, and if it's volatile by at most its binding. Any attraction in DFT's layers is left out, unless single atoms gather into islands. A gas with a calculated vapour pressure counts as volatile above 1e-4 Pa, a sharp switch that can itself start or stop the growth. Only this cycle's own layers lend their curves, so another cycle on this face may crowd the same fragment differently. A molecule that may lie on top of the layer takes almost no room, so one that evaporates slowly can pile up past a layer. A metal complex's saddle is raised as its reactants are, and any other by the mean of its two sides. There are no hydrogen bonds between unlike species, so NH3 and H2O are hindered too much. In 5678 of our rev-vdW-DF2 calculations of a fragment or a saddle in a layer of another, made after this rule was chosen, the mean rise was 0.52 eV, and 0.80 eV by this rule, whose mean error was 0.50 eV (77% of the rises' mean size). 40% of those layers were of O, CO, Cl or F, and 75% on pure metals. A full layer can jam, since a step's products need their whole size in it, which can give a false lack of growth. Growth can be very sensitive to those sizes: making one residue 7% smaller cut one cycle's a hundredfold, and giving fragments that differ only in H their own sizes, in place of one, moved some onsets by over 200 K, in several functionals alike. The model also assumes that H crowds only H, that bare metal atoms crowd only each other, that a co-reactant's own O, N, halogen, Si, B, Al or Zn species crowd only each other (but for O beside a halide or oxide precursor), and that all the rest crowd each other. In DFT's layers those groups do crowd each other. The assumption stands in for a real layer's defects and for reactions on top of it, so the groups' amounts can add up to more than a real face holds. One further run has a single group. Where a layer was calculated in two cells, and its lone fragment binds more strongly in the wider one than in the narrower, that gain is left out, as is any smaller repulsion."}, "checks_against_measurements": ["This model missed our pass mark against published processes (70% of each outcome right, and temperatures within 50 K, better than guessing their median and 75% in order). So did an earlier version, whose cases guided its changes. It ran at its own doses, on flat faces, and is fitted to no case, but wasn't built blind to any. Growth counted, self-limited or not, at any temperature that the paper tried, unless one foreign solid stayed favoured. The figures are rev-vdW-DF2's. Its new cases are too few for a pass. Of 6 processes that grew the metal, it grew it in 3, but all of those are just old cases with one more dose. In 6 that grew an oxide or a nitride, it grew no metal, but nothing else either. For 7 precursors, its temperatures of decomposition were a mean 219 K from the published ones (42% of the absolute temperature; +162 K with its sign), or 120 K (23%; +40 K) if their carbon can become graphite, against 85 K for guessing their median. Many of the published ones are only upper bounds, and one is disputed. On the old cases, which are no test of the changes, it grew the metal in 19 of the 24 that did (RPBE in 4, and rev-vdW-DF2 in 2 if every adsorbate crowds every other), and wrongly in 3 of the 11 that didn't. It was off by 78 K (16%; +58 K) in 18 lowest reported temperatures of growth, against 47 K for guessing, and by 267 K (50%; +255 K) in 8 of decomposition, or 126 K (24%; +37 K) with graphite, against 86 K. Temperatures outside 50 to 650 °C count as those ends, and without graphite 9 of the 15 precursors didn't decompose below 650 °C. Most of the processes that grew the metal burn the ligands of Ru, Rh or Ir, and none confirms the model's growth from a chloride, or of a silicide or an aluminide.", "The model also missed our pass mark on published processes for Co, Cu, Ni, Pt, W and four nitrides, with no silicide or aluminide among them. They were listed beforehand, but the model was then changed after runs on closely related cycles, and a few weren't calculated. In rev-vdW-DF2 it grew the metal in 13 of 15 that did (7 if every adsorbate crowds every other, and 4 in RPBE), though two of those were only a Cu precursor's own decomposition. The count stayed at 13 until more of nitrogen's steps were added, which made it 14, but that came after these results had been seen, so the gain is no test. It grew the metal in just 2 of 12 more that had been set aside as poorer tests. It grew a conducting nitride in 2 of 10 that did, and only from 450 °C. Of 28 that gave an oxide, another nitride or nothing, it wrongly grew the conductor in 11 (4 with that crowding), and nothing in 14. With O₂ or O₃ as the only co-reactant, all 12 processes of Co, Cu, Ni and W really gave oxides, but it gave the metal in 7. It was off by a mean 122 K (23% of the absolute temperature; +89 K with its sign) in 11 lowest reported temperatures of growth, most of all on the nitrides, against 79 K for guessing their median. In 11 temperatures of decomposition, many only bounds and none on Cu or Ni, it was off by 264 K (51%; +264 K), or 135 K (26%; +84 K) with graphite, against 66 K. Those figures count as 650 °C the 2 that didn't grow below that, and the 7 that didn't decompose (1 with graphite).", "Against the tabulated enthalpies of 26 whole reactions of 12 precursors (halides, carbonyls and RuO₄), for each molecule of precursor, the mean absolute error was 1.57 eV (47% of the mean size) in rev-vdW-DF2, 1.59 (47%) in r²SCAN+rVV10, 1.94 (57%) in optB88-vdW and 1.76 (52%) in RPBE. Every one was too far uphill in every method, so the methods' spread doesn't show this error. VASP repeated three of them in all but RPBE, and was a further 0.05 to 0.36 eV uphill (2% to 13% of the error). In rev-vdW-DF2, 93 differences between them of over 0.3 eV (5.1 on average) were 15% off, and 95% had the right sign. So rev-vdW-DF2 missed our pass mark (0.5 eV and 15%). For 3 that burn two precursors' ligands, the mean absolute error was 5.53 eV (8.9% of the mean size) in rev-vdW-DF2, 4.46 (7.1%) in r²SCAN+rVV10, 5.67 (9.1%) in optB88-vdW and 4.88 (7.8%) in RPBE. So rev-vdW-DF2 missed our pass mark (the same).", "Against 15 barriers of small molecules on Ru, Rh, Ir and NiAl, derived from measurements (three are those of functionals that match molecular beams, one of them RPBE), the mean absolute error was 0.41 eV (46% of the mean size) in rev-vdW-DF2, 0.50 (55%) in r²SCAN+rVV10, 0.35 (39%) in optB88-vdW and 0.16 (18%) in RPBE. On average rev-vdW-DF2 put the 7 from the gas 0.56 eV (77%) too low, the 5 splittings on the surface 0.29 eV (31%) too low and the 3 recombinations 0.28 eV (22%) too high. In rev-vdW-DF2, 29 differences between them of over 0.2 eV (0.87 on average) were 58% off, and 86% had the right sign. So rev-vdW-DF2 missed our pass mark (0.2 eV and 25%, with differences under 50% off and 85% right in sign). RPBE met it. Trends between faces are barely tested. No measured case had a halogen, a precursor or a large ligand, or was on Mo or a silicide.", "Against 9 binding energies of H, O and small molecules on Ru, Rh and Ir, derived from measurements, the mean absolute error was 0.33 eV (29% of the mean size) in rev-vdW-DF2, 0.49 (43%) in r²SCAN+rVV10, 0.33 (29%) in optB88-vdW and 0.29 (25%) in RPBE. In rev-vdW-DF2, all of them were too strong. RPBE's error is mostly that of NH₃ and two alkanes, which it binds too weakly or not at all. In rev-vdW-DF2, 7 differences between them of over 0.2 eV (0.61 on average) were 25% off, and 100% had the right sign. So rev-vdW-DF2 missed our pass mark (0.2 eV and 25%, with differences under 50% off and 85% right in sign). Trends between faces are barely tested. No measured case had a halogen, a precursor or a large ligand, or was on Mo or a compound."], "this_network": {"fragments": 72, "steps": {"with a saddle": 104, "with no saddle on their lowest proposed path": 2, "dropped, since a fragment of theirs falls apart by itself": 1}, "layers": 16}, "how_steps_are_given": "Each functional's list is the reaction energy and the barrier (electronic, in eV), and log10 of the rate constant per second at 200, 300 and 400 °C. All are for the bare face, and count from reactants that lie apart, so crowding changes them. A rate is the constant times each reactant's coverage, and a landing's is for one site at its dose's pressure. The bonds and the prefactor are rev-vdW-DF2's, and the prefactor goes with the electronic barrier at 300 °C. The lists of fastest steps rank only scissions, chosen transfers and desorption, and not additions or most other reverse steps, which may be faster.", "cycle": {"simulation": "rev-vdW-DF2's at 150 °C", "outcome": "self-limited growth, off the film's composition, with solid C favoured", "its last cycle's balance for each Cu atom, to two figures, without traces but with side reactions, which an endless supply of gas can make huge": "0.5 [Cu(Me-amd)]2(g) → Cu(s) + 0.42 HMe-amd(g) + 0.54 CH3CHNCH3(g) + 0.57 HCN(g) + 0.12 H2(g)", "route": "One closed route along that cycle's net flows, for one unit of Cu. Others run beside it, so its net reaction needn't be the balance. On balance this route takes up no AlCl3 and H2.", "net": {"reaction": "1/2 [Cu(Me-amd)]2(g) → Cu(s) + 1/2 HMe-amd(g) + 1/2 CH3CHNCH3(g) + 1/2 HCN(g)", "electronic energy, and free energy at 200, 300 and 400 °C with each gas at 1 bar, in eV": {"rev-vdW-DF2": [0.37, -0.55, -0.72, -0.9], "r²SCAN+rVV10": [0.3, -0.62, -0.79, -0.97], "optB88-vdW": [0.38, -0.53, -0.71, -0.88], "RPBE": [0.15, -0.77, -0.94, -1.11]}, "agreement": "The functionals agree on the sign at 300 °C, where they differ by up to 0.23 eV, or 29% of its mean size.", "by_other_methods": {"about": "Enthalpy at 298 K, partly from measurement. The gases and the solid's free atoms are in each method, in Gaussians, with rev-vdW-DF2's vibrations. The atoms condense by their elements' measured enthalpies of sublimation (CRC Handbook, 2000), and a compound forms from its elements in rev-vdW-DF2. It has no spin–orbit coupling, whose lowering of a heavy atom would put deposition further downhill. No rate or simulation uses it. Against the tabulated enthalpies of 12 reductions of gaseous halides and oxides by H₂, the mean absolute error was 0.46 eV (20% of the mean size) in ωB97M-V, 0.55 (23%) in ωB97M(2) and 0.35 (15%) in CCSD(T). So ωB97M-V missed our pass mark (0.5 eV and 15%). On the 26 reactions by which the slabs' methods were checked, the mean absolute error was 0.72 eV (21% of the mean size) in ωB97M-V, 0.85 (25%) in ωB97M(2) and 0.32 (9.4%) in CCSD(T). On the 3 that burn ligands, the mean absolute error was 1.68 eV (2.7% of the mean size) in ωB97M-V, 1.68 (2.7%) in ωB97M(2) and 0.32 (2.1%) in CCSD(T) (on the 1 that gave a value). No scored case had Rh or Ir.", "enthalpy_at_25_°C_eV": {"CCSD(T)": 0.58, "ωB97M-V": 0.21, "ωB97M(2)": 0.53}}}, "doses": [{"dose": "[Cu(Me-amd)]2", "sum": "1/2 [Cu(Me-amd)]2(g) → Cu(s) + 1/2 HMe-amd(g) + 1/2 CH3CHNCH3(g) + 1/2 HCN(g)", "steps": [{"step": "[Cu(Me-amd)]2(g) → 2 Cu(Me-amd)*", "times": "1/2", "rev-vdW-DF2": [-4.99, 0.0, 3.7, 3.6, 3.6], "r²SCAN+rVV10": [-5.95, 0.0, 3.7, 3.6, 3.6], "optB88-vdW": [-4.98, 0.0, 3.7, 3.6, 3.6], "RPBE": [-2.92, 0.0, 3.7, 3.6, 3.6]}, {"step": "Cu(Me-amd)* → Cu* + Me-amd*", "rev-vdW-DF2": [0.11, 0.39, 8.1, 8.8, 9.3], "r²SCAN+rVV10": [0.29, 0.53, 6.6, 7.6, 8.3], "optB88-vdW": [0.07, 0.36, 8.4, 9.1, 9.5], "RPBE": [-0.03, 0.47, 7.3, 8.1, 8.7], "bonds_at_the_saddle": "Cu–N 2.51 Å", "log10_prefactor": 12.2}, {"step": "Me-amd* → CH3CNCH3* + CH3N*", "times": "1/2", "rev-vdW-DF2": [-0.11, 1.09, 2.1, 4.0, 5.3], "r²SCAN+rVV10": [-0.19, 1.15, 1.5, 3.5, 4.8], "optB88-vdW": [-0.18, 1.05, 2.5, 4.3, 5.6], "RPBE": [-0.02, 1.37, -0.9, 1.5, 3.2], "bonds_at_the_saddle": "C–N 2.16 Å", "log10_prefactor": 13.6}, {"step": "CH3N* → CH2N* + H*", "times": "1/2", "rev-vdW-DF2": [0.56, 1.36, 0.0, 2.2, 3.8], "r²SCAN+rVV10": [0.41, 1.42, -0.7, 1.7, 3.3], "optB88-vdW": [0.55, 1.41, -0.6, 1.8, 3.4], "RPBE": [0.98, 1.48, -1.3, 1.2, 2.9], "bonds_at_the_saddle": "C–H 1.67 Å", "log10_prefactor": 14.2}, {"step": "CH2N* → HCN* + H*", "times": "1/2", "rev-vdW-DF2": [0.42, 1.08, 3.2, 5.0, 6.2], "r²SCAN+rVV10": [0.42, 1.2, 2.0, 4.0, 5.4], "optB88-vdW": [0.47, 1.16, 2.4, 4.3, 5.6], "RPBE": [0.37, 1.04, 3.6, 5.3, 6.5], "bonds_at_the_saddle": "C–H 1.86 Å", "log10_prefactor": 14.5}, {"step": "Me-amd* + H* → HMe-amd*", "times": "1/2", "rev-vdW-DF2": [0.45, 1.18, 0.9, 3.1, 4.6], "r²SCAN+rVV10": [0.42, 1.29, -0.2, 2.1, 3.8], "optB88-vdW": [0.51, 1.27, 0.0, 2.3, 3.9], "RPBE": [0.33, 1.35, -0.8, 1.6, 3.4], "bonds_at_the_saddle": "N–H 1.41 Å", "log10_prefactor": 13.5}, {"step": "HMe-amd* → HMe-amd(g)", "times": "1/2", "rev-vdW-DF2": [1.49, 1.49, 2.8, 5.4, 7.1], "r²SCAN+rVV10": [1.78, 1.78, -0.2, 2.9, 5.0], "optB88-vdW": [1.54, 1.54, 2.3, 4.9, 6.8], "RPBE": [0.5, 0.5, 13.0, 13.1, 13.1], "log10_prefactor": 18.5}, {"step": "CH3CNCH3* + H* → CH3CHNCH3*", "times": "1/2", "rev-vdW-DF2": [-0.16, 0.73, 5.5, 6.8, 7.8], "r²SCAN+rVV10": [0.03, 0.96, 3.1, 4.8, 6.0], "optB88-vdW": [-0.19, 0.75, 5.3, 6.7, 7.6], "RPBE": [-0.05, 0.73, 5.5, 6.8, 7.7], "bonds_at_the_saddle": "C–H 1.54 Å", "log10_prefactor": 13.2}, {"step": "CH3CHNCH3* → CH3CHNCH3(g)", "times": "1/2", "rev-vdW-DF2": [1.35, 1.35, 4.7, 7.0, 8.7], "r²SCAN+rVV10": [1.51, 1.51, 3.0, 5.6, 7.5], "optB88-vdW": [1.44, 1.44, 3.7, 6.3, 8.0], "RPBE": [0.28, 0.28, 13.0, 13.1, 13.1], "log10_prefactor": 18.9}, {"step": "HCN* → HCN(g)", "times": "1/2", "rev-vdW-DF2": [1.49, 1.49, 1.6, 4.3, 6.2], "r²SCAN+rVV10": [1.55, 1.55, 1.0, 3.8, 5.7], "optB88-vdW": [1.51, 1.51, 1.4, 4.1, 6.0], "RPBE": [0.63, 0.63, 10.8, 11.9, 12.7], "log10_prefactor": 17.4}, {"step": "Cu* → Cu(s)", "reaction_energy_eV": {"rev-vdW-DF2": 0.0, "r²SCAN+rVV10": 0.02, "optB88-vdW": -0.02, "RPBE": 0.13}}]}]}, "competing_reactions": {"fastest_steps_of_each_reactant_and_ligand": {"Cu(Me-amd)*": [{"step": "Cu(Me-amd)* → Cu* + Me-amd*", "values": "as above"}, {"step": "Cu(Me-amd)* + H* → Cu* + HMe-amd*", "rev-vdW-DF2": [0.56, 1.31, -0.6, 1.8, 3.5], "r²SCAN+rVV10": [0.71, 1.47, -2.3, 0.4, 2.3], "optB88-vdW": [0.58, 1.37, -1.2, 1.3, 3.1], "RPBE": [0.3, 1.28, -0.2, 2.1, 3.8], "bonds_at_the_saddle": "Cu–N 2.12 Å, N–H 1.40 Å", "log10_prefactor": 13.4}, {"step": "Cu(Me-amd)* → Cu(CH3NC(CH2)NCH3)* + H*", "rev-vdW-DF2": [0.66, 1.43, -1.8, 0.5, 2.1], "r²SCAN+rVV10": [0.71, 1.56, -3.3, -0.7, 1.1], "optB88-vdW": [0.63, 1.43, -1.8, 0.5, 2.1], "RPBE": [0.91, 1.77, -5.5, -2.5, -0.4], "bonds_at_the_saddle": "C–H 1.75 Å", "log10_prefactor": 13.0}, {"step": "Cu(Me-amd)* → Cu(Me-amd)(g)", "rev-vdW-DF2": [4.76, 4.76, -30.2, -21.6, -15.6], "r²SCAN+rVV10": [5.46, 5.46, -37.7, -27.8, -20.8], "optB88-vdW": [4.77, 4.77, -30.3, -21.7, -15.6], "RPBE": [3.41, 3.41, -15.8, -9.7, -5.5], "log10_prefactor": 20.3}], "AlCl3*": [{"step": "AlCl3* → AlCl2* + Cl*", "rev-vdW-DF2": [0.02, 0.07, 12.1, 12.2, 12.3], "r²SCAN+rVV10": [0.01, 0.05, 12.3, 12.4, 12.4], "optB88-vdW": [0.06, 0.06, 12.1, 12.3, 12.3], "RPBE": [0.02, 0.05, 12.3, 12.4, 12.4], "bonds_at_the_saddle": "Al–Cl 3.07 Å", "log10_prefactor": 12.8}, {"step": "AlCl3* → AlCl3(g)", "rev-vdW-DF2": [1.56, 1.56, 0.1, 2.8, 4.7], "r²SCAN+rVV10": [1.78, 1.78, -2.2, 0.9, 3.1], "optB88-vdW": [1.61, 1.61, -0.4, 2.4, 4.3], "RPBE": [0.78, 0.78, 8.4, 9.7, 10.6], "log10_prefactor": 16.6}], "H2*": [{"step": "H2* → H2(g)", "rev-vdW-DF2": [0.04, 0.04, 11.5, 11.4, 11.4], "r²SCAN+rVV10": [0.04, 0.04, 11.6, 11.5, 11.4], "optB88-vdW": [0.06, 0.06, 11.4, 11.3, 11.3], "RPBE": [-0.01, 0.0, 12.1, 11.9, 11.7], "log10_prefactor": 11.8}, {"step": "H2* → 2 H*", "rev-vdW-DF2": [-0.45, 0.68, 3.5, 4.6, 5.3], "r²SCAN+rVV10": [-0.78, 0.42, 6.2, 6.8, 7.3], "optB88-vdW": [-0.41, 0.79, 2.3, 3.6, 4.5], "RPBE": [-0.34, 0.83, 2.0, 3.3, 4.3], "bonds_at_the_saddle": "H–H 1.23 Å", "log10_prefactor": 10.6}], "Me-amd*": [{"step": "Me-amd* → CH3CNCH3* + CH3N*", "values": "as above"}, {"step": "Me-amd* → CH3NC(CH2)NCH3* + H*", "rev-vdW-DF2": [0.53, 1.31, 0.3, 2.4, 3.9], "r²SCAN+rVV10": [0.5, 1.2, 1.5, 3.4, 4.7], "optB88-vdW": [0.52, 1.36, -0.2, 2.0, 3.5], "RPBE": [0.84, 1.7, -3.8, -1.0, 1.0], "bonds_at_the_saddle": "C–H 1.74 Å", "log10_prefactor": 13.9}]}, "the_precursor_alone": {"about": "One dose and purge of the precursor on the clean face at 400 °C, in rev-vdW-DF2's simulation.", "gases_given_off_less_taken_up_per_nm2": {"HCN(g)": 94, "CH3CHNCH3(g)": 94, "[Cu(Me-amd)]2(g)": -64, "H2(g)": 41, "HMe-amd(g)": 29, "C2H2(g)": 2.1, "C2H4(g)": 2.0}, "left_on_each_nm2": {"Cu*": 6.5, "N*": 4.1, "CH3NC(CH)N*": 1.6, "C*": 1.2, "CHCN*": 0.13}, "one_of_its_routes": "[Cu(Me-amd)]2(g) → 2 Cu(s) + HMe-amd(g) + CH3CHNCH3(g) + HCN(g)", "steps": [{"step": "[Cu(Me-amd)]2(g) → 2 Cu(Me-amd)*", "values": "as above"}, {"step": "Cu(Me-amd)* → Cu* + Me-amd*", "times": "2", "values": "as above"}, {"step": "Me-amd* → CH3CNCH3* + CH3N*", "values": "as above"}, {"step": "CH3N* → CH2N* + H*", "values": "as above"}, {"step": "CH2N* → HCN* + H*", "values": "as above"}, {"step": "Me-amd* + H* → HMe-amd*", "values": "as above"}, {"step": "HMe-amd* → HMe-amd(g)", "values": "as above"}, {"step": "CH3CNCH3* + H* → CH3CHNCH3*", "values": "as above"}, {"step": "CH3CHNCH3* → CH3CHNCH3(g)", "values": "as above"}, {"step": "HCN* → HCN(g)", "values": "as above"}, {"step": "Cu* → Cu(s)", "times": "2", "values": "as above"}]}, "by_thermodynamics": {"about": "Each reactant's most favourable overall reaction by itself or with the film, whatever its rate, among the calculated solids and this network's gases, by rev-vdW-DF2's free energy at 300 °C.", "[Cu(Me-amd)]2": {"reaction": "50/3 CuAl2(s) + [Cu(Me-amd)]2(g) → 8/3 Al4C3(s) + 56/3 CuAl(s) + 4 AlN(s) + 9 H2(g)", "electronic energy, and free energy at 200, 300 and 400 °C with each gas at 1 bar, in eV": {"rev-vdW-DF2": [-14.93, -20.02, -20.63, -21.26], "r²SCAN+rVV10": [-17.41, -22.5, -23.11, -23.74], "optB88-vdW": [-17.39, -22.48, -23.1, -23.72], "RPBE": [-9.84, -14.93, -15.54, -16.17]}, "agreement": "The functionals agree on the sign at 300 °C, where they differ by up to 7.57 eV, or 37% of its mean size."}, "AlCl3": {"reaction": "AlCl3(g) → 1/2 [AlCl3]2(g)", "electronic energy, and free energy at 200, 300 and 400 °C with each gas at 1 bar, in eV": {"rev-vdW-DF2": [-0.63, -0.22, -0.14, -0.06], "r²SCAN+rVV10": [-0.72, -0.3, -0.23, -0.15], "optB88-vdW": [-0.65, -0.24, -0.16, -0.08], "RPBE": [-0.46, -0.05, 0.03, 0.11]}, "agreement": "The functionals disagree on the sign at 300 °C, where they differ by up to 0.26 eV, or 186% of its mean size."}, "H2": "none"}, "decomposition_in_the_gas": {"method": "Single points in Gaussian bases in our DFT code, on PBE0-D3(BJ) structures, for the single steps that a search with the learned potential OrbMol-v2 found likeliest. Saddles have transition-state theory's rates, and bonds that break without one a ceiling, from rejoining at every collision. The rates are for 10 Pa of the vapour in 100 Pa of N2, and are forward ones alone, so less is lost where the products rejoin. Surfaces, chains and routes of several steps aren't counted, and can be far faster. Against 5 measured rates of silanes' and aluminium alkyls' eliminations at high pressure, the rates were off by a mean factor of 18.1 in ωB97M-V, 19.8 in PBE0-D3(BJ) and 86.0 in r²SCAN-D4. As free-energy barriers, in ωB97M-V, 8 differences between them of over 0.2 eV (0.68 on average) were 29% off, and 100% had the right sign. So ωB97M-V missed our pass mark (tenfold, with differences under 50% off and 85% right in sign). No transition metal's rate was checked, nor the slowing at low pressure. These rates aren't in the simulation.", "[Cu(Me-amd)]2": {"fastest_at_400_°C": "Cu(Me-amd) → CuH + CH3NC(CH3)NCH2", "doubts": ["These are the rates of the route through single Cu(Me-amd) alone, and neither the vapour's rate nor a ceiling on it: at 300 °C it's mostly oligomers, which may decompose far faster by themselves."], "log10 of the calculated channels' forward rate per second at 200, 300 and 400 °C": {"ωB97M-V": [-14.0, -7.5, -3.3], "PBE0-D3(BJ)": [-16.1, -9.0, -4.3], "r²SCAN-D4": [-18.1, -10.8, -6.0], "ωB97M(2)": [-18.1, -10.6, -5.7], "CCSD(T)": [-17.8, -10.3, -5.5]}, "notes_on_the_results": {"doubts": ["The splitting of Cu2(Me-amd)2 isn't counted as decomposition. In ωB97M-V, under 0.1% of the formula units in 10 Pa are single Cu(Me-amd) at 100 °C, and under 0.1% at 400 °C. The total lacks their reactions with each other, and the oligomers' own channels."]}}, "AlCl3": {"fastest_at_400_°C": "AlCl3 → AlCl2 + Cl", "log10 of a ceiling on the calculated channels' forward rate per second at 200, 300 and 400 °C": {"ωB97M-V": [-40.4, -30.4, -24.0], "PBE0-D3(BJ)": [-38.6, -28.8, -22.6], "r²SCAN-D4": [-38.8, -29.1, -22.9], "ωB97M(2)": [-39.3, -29.6, -23.4], "CCSD(T)": [-39.3, -29.6, -23.4]}, "notes_on_the_results": {"doubts": ["The splitting of Al2Cl6 isn't counted as decomposition. In ωB97M-V, 0.134% of the formula units in 10 Pa are single AlCl3 at 100 °C, and 99.8% at 400 °C. The total lacks their reactions with each other, and the oligomers' own channels."]}}, "H2": {"fastest_at_400_°C": "H2 → 2 H", "log10 of a ceiling on the calculated channels' forward rate per second at 200, 300 and 400 °C": {"ωB97M-V": [-39.8, -31.6, -25.8], "PBE0-D3(BJ)": [-38.0, -30.1, -24.5], "r²SCAN-D4": [-39.4, -31.3, -25.6], "ωB97M(2)": [-39.8, -31.6, -25.8], "CCSD(T)": [-40.2, -31.9, -26.1]}}}}, "simulated_growth": {"about": "Simulated every 25 °C. Growth is the metal's atoms a nm² in the last cycle, and counts from 0.15. It's unlimited, as in chemical vapour deposition, if it's over 30 or if a dose of the precursor by itself still deposits over a quarter as much after 200 to 1,900 s of it, on the shared steps, which lack any traps or routes that this cycle's add. That deposit may then still be changing, by tenfold or more. What one reactant deposits otherwise is named at about that share, and etching is a net loss of the metal. Such rates assume an endless supply of gas. Self-limited growth needn't be saturated, since the cycle may clear the residues that stop a reactant by itself. A window is where growth is self-limited, the metal's share of the deposit is within 9 at.% of the film's, the precursor doesn't go on depositing with its residues, and no foreign solid is named. One is named only if it's favoured at the end of every dose (in unlimited growth, of the precursor's), among the elements and the incomplete set of compounds, nearly all binary, that were calculated. The face also has to hold over one atom a nm² of each of its foreign elements, even if only in whole ligands, so a solid may be favoured within a window too. Of several, the one that gains most for each of its atoms is named, though another may be more stable. All four functionals put every checked deposition from a halide, a carbonyl or RuO4 too far uphill, by about half of its enthalpy's mean size, so a lack of growth, or etching, may be false even where they agree.", "doubt": "Any metal from the precursor by itself grows at this compound face's rates, though it would soon cover the face, so such growth may be false. As the precursor lands, a ligand already lets go of much of its hold on the metal, so its binding includes that, and its first barriers aren't those of the whole molecule. Whether a search finds such a form is partly chance, and can make similar precursors' binding differ by over 2 eV. The precursor's carbon has no sink in the model's main runs, so any that stays shuts the face, and limits the growth by assumption. A lack of deposition by the precursor alone, or a window's upper end, is therefore no sign that it's stable. In the other limit, if its carbon can also become graphite with no barrier, which may be too easy, the precursor alone first goes on depositing at 400 °C in rev-vdW-DF2. Only bare C atoms and chains become graphite, so any other fragments can jam the face, and delay that by over 100 K. Growth counts as self-limited at 425 °C in rev-vdW-DF2; 325 to 350 °C in RPBE, though it's unlimited at a lower temperature. Only thresholds tell the two apart, so it may still rise in step with the dose. Near or below the simulated amounts of Cu*, Me-amd*, C*, Cl* and N*, DFT's layers rebuild the face or react, so their saturation is unsure, and a real face may go on reacting.", "rev-vdW-DF2": {"outcomes": {"50 to 100 °C": "no growth of CuAl2, with solid C favoured", "125 to 150 °C": "self-limited growth, off the film's composition, with solid C favoured", "175 to 350 °C": "no growth of CuAl2, with solid C favoured", "375 °C": "self-limited growth, off the film's composition, with solid C favoured", "400 °C": "unlimited growth, off the film's composition, with solid C favoured", "425 °C": "self-limited growth, off the film's composition", "450 to 650 °C": "unlimited growth, off the film's composition, with solid C favoured"}, "°C": [100, 150, 200, 250, 300, 350, 400], "Cu in a cycle": [0.12, 0.56, 0.0064, 0.0065, 0.048, 0.058, 1.1], "Al in a cycle": [0, 0, 0, 0, 0, 0, 0], "Cu from the precursor alone, with no sink for its carbon": [0.026, 0, 0, 0, 0, 0.02, 0.31], "Cu from the precursor alone, if its residues can form solids, and its carbon graphite, with no barrier": [0.026, 0, 0, 0, 0, 0.017, 0.19], "still_changing_in_the_last_cycle": "150 to 175 °C", "earlier_cycles_that_did_grow_where_the_last_doesn't,_if_ten_or_more": {"100 °C": 25, "175 °C": 26}, "C left in broken ligands by its first dose": [0.63, 7.9, 9.2, 9.8, 12, 12, 6.2], "at_100_°C_where_the_cycles_give_no_growth": {"left_on_each_nm2": {"Cl*": 8.9, "Cu*": 6.5, "CH3N*": 5.6, "CH3NC(CH)N*": 0.55}, "most_limiting_step": "H2* → 2 H*, in the dose and purge of H2. Its barrier on the bare face is 0.68 eV. Made ten times faster both ways, it raises the growth a few cycles later from 0.12 to 0.23, the most of 9 tried that pile up no residue. Over the last 20 of 200 more cycles the mean growth is 0.2 with that haste, and 0.12 without."}}, "r²SCAN+rVV10": {"outcomes": {"50 °C": "no growth of CuAl2, with solid C favoured", "75 to 125 °C": "self-limited growth, off the film's composition, with solid C favoured", "150 to 275 °C": "no growth of CuAl2, with solid C favoured", "300 to 400 °C": "no growth of CuAl2, with solid AlN favoured", "425 to 650 °C": "unlimited growth, off the film's composition, with solid C favoured"}, "°C": [100, 150, 200, 250, 300, 350, 400], "Cu in a cycle": [1.1, 0.064, 0.012, 0.018, 0.011, 0.015, 0.11], "Al in a cycle": [0, 0, 0, -0.006, 0, 0, 0], "Cu from the precursor alone, with no sink for its carbon": [0, 0.015, 0, 0, 0, 0, 0.019], "Cu from the precursor alone, if its residues can form solids, and its carbon graphite, with no barrier": [0, 0.015, 0, 0, 0, 0, 0.0078], "still_changing_in_the_last_cycle": "125 to 175 and 300 °C", "earlier_cycles_that_did_grow_where_the_last_doesn't,_if_ten_or_more": {"50 °C": 20, "150 °C": 23, "300 °C": 17, "350 °C": 10, "375 °C": 12, "400 °C": 13}, "C left in broken ligands by its first dose": [1.1, 10, 12, 12, 12, 12, 11], "at_50_°C_where_the_cycles_give_no_growth": {"left_on_each_nm2": {"Cl*": 8.9, "Cu*": 6.5, "H*": 4.3, "Me-amd*": 3.8}, "most_limiting_step": "Me-amd* + H* → HMe-amd*, in the dose and purge of [Cu(Me-amd)]2. Its barrier on the bare face is 1.29 eV. Made ten times faster both ways, it raises the growth a few cycles later from 0.091 to 0.39, the most of 7 tried that pile up no residue. Over the last 20 of 200 more cycles the mean growth is 0.39 with that haste, and 0.088 without."}}, "optB88-vdW": {"outcomes": {"50 °C": "no growth of CuAl2, with solid AlN favoured", "75 to 125 °C": "no growth of CuAl2, with solid C favoured", "150 °C": "unlimited growth, off the film's composition, with solid C favoured", "175 to 350 °C": "no growth of CuAl2, with solid C favoured", "375 °C": "unlimited growth, off the film's composition, with solid C favoured", "400 °C": "unlimited growth, off the film's composition", "425 to 650 °C": "unlimited growth, off the film's composition, with solid C favoured"}, "°C": [100, 150, 200, 250, 300, 350, 400], "Cu in a cycle": [0.026, 0.6, 0, 0, 0, 0.11, 0.81], "Al in a cycle": [0, 0, 0, 0, 0, 0, 0], "Cu from the precursor alone, with no sink for its carbon": [0.0052, 0.16, 0, 0, 0.01, 0.029, 0.4], "Cu from the precursor alone, if its residues can form solids, and its carbon graphite, with no barrier": [0.0052, 0.16, 0, 0, 0.0099, 0.03, 0.31], "still_changing_in_the_last_cycle": "175 and 350 °C", "earlier_cycles_that_did_grow_where_the_last_doesn't,_if_ten_or_more": {"100 °C": 24, "125 °C": 32, "175 °C": 76, "200 °C": 19, "225 °C": 14, "325 °C": 14, "350 °C": 80}, "C left in broken ligands by its first dose": [0.48, 9.4, 7.6, 4.3, 7.1, 12, 4.3], "at_125_°C_where_the_cycles_give_no_growth": {"left_on_each_nm2": {"Cl*": 9.6, "Cu*": 6.5, "CH3N*": 6.5, "CH3NC(CH)N*": 0.37}, "most_limiting_step": "Me-amd* + H* → HMe-amd*, in the dose and purge of [Cu(Me-amd)]2. Its barrier on the bare face is 1.27 eV. Made ten times faster both ways, it raises the growth a few cycles later from 0.09 to 0.23, the most of 8 tried that pile up no residue. Over the last 20 of 200 more cycles the mean growth is 0.22 with that haste, and 0.087 without."}}, "RPBE": {"outcomes": {"50 °C": "no growth of CuAl2, with solid AlN favoured", "75 to 175 °C": "no growth of CuAl2, with solid C favoured", "200 to 225 °C": "self-limited growth, off the film's composition, with solid C favoured", "250 to 300 °C": "unlimited growth, off the film's composition, with solid C favoured", "325 to 350 °C": "self-limited growth, off the film's composition", "375 to 650 °C": "unlimited growth, off the film's composition"}, "°C": [100, 150, 200, 250, 300, 350, 400], "Cu in a cycle": [0, 0, 0.15, 2.1, 2.8, 2.8, 2.5], "Al in a cycle": [0, 0, 0, 0, 0, 0, 0], "Cu from the precursor alone, with no sink for its carbon": [0, 0.018, 0.023, 0.66, 0.82, 0.59, 1.1], "Cu from the precursor alone, if its residues can form solids, and its carbon graphite, with no barrier": [0, 0.018, 0.023, 0.66, 0.82, 0.34, 0.23], "still_changing_in_the_last_cycle": "75 and 275 to 400 °C", "earlier_cycles_that_did_grow_where_the_last_doesn't,_if_ten_or_more": {"100 °C": 25}, "C left in broken ligands by its first dose": [0, 0.29, 4.4, 4.6, 0.53, 0.042, 0.09], "at_175_°C_where_the_cycles_give_no_growth": {"left_on_each_nm2": {"Cu*": 6.5, "Cl*": 3.1, "Cu(Me-amd)*": 2.2, "CuCl*": 1.9}, "most_limiting_step": "None was confirmed. Making Me-amd* → CH3CNCH3* + CH3N* ten times faster both ways raises the growth a few cycles later from 0.019 to 0.16, the most of 10 tried that pile up no residue, but that gain fades. Over the last 20 of 200 more cycles the mean growth is 0.022 with that haste, and 0.02 without. No other step was followed so long."}}, "rev-vdW-DF2, if every adsorbate crowds every other": {"50 to 75 °C": "no growth of CuAl2, with solid AlN favoured", "100 to 200 °C": "no growth of CuAl2, with solid C favoured", "225 °C": "self-limited growth, off the film's composition, with solid C favoured", "250 to 300 °C": "unlimited growth, off the film's composition, with solid C favoured", "325 °C": "self-limited growth, off the film's composition, with solid C favoured", "350 °C": "unlimited growth, off the film's composition, with solid C favoured", "375 to 425 °C": "self-limited growth, off the film's composition, with solid C favoured", "450 to 650 °C": "unlimited growth, off the film's composition, with solid C favoured"}, "rev-vdW-DF2, if a metal atom can join or leave the film with one halogen, as at a kink": {"50 to 100 °C": "no growth of CuAl2, with solid C favoured", "125 to 150 °C": "self-limited growth, off the film's composition, with solid C favoured", "175 to 350 °C": "no growth of CuAl2, with solid C favoured", "375 °C": "self-limited growth, off the film's composition, with solid C favoured", "400 °C": "unlimited growth, off the film's composition, with solid C favoured", "425 °C": "self-limited growth, off the film's composition", "450 to 650 °C": "unlimited growth, off the film's composition, with solid C favoured"}}, "one_simulated_cycle": {"about": "Cycle 100 of rev-vdW-DF2's simulation at 150 °C, on each nm². Only the largest amounts are given.", "doses": [{"dose": "[Cu(Me-amd)]2", "gases_given_off_less_taken_up": {"[Cu(Me-amd)]2(g)": -0.28, "HMe-amd(g)": 0.24, "CH3CHNCH3(g)": 0.22, "HCN(g)": 0.21, "H2(g)": 0.011, "C2H4(g)": 0.0067}, "left_after_its_purge": {"Cl*": 8.2, "Cu*": 6.5, "CH3NC(CH)N*": 2.6, "CH3N*": 1.4, "N*": 1.1, "NH*": 0.22}, "change_in_solids": {"Cu(s)": 0.47}}, {"dose": "AlCl3", "gases_given_off_less_taken_up": {"HCN(g)": 0.089, "H2(g)": 0.074, "CH3CHNCH3(g)": 0.061, "AlCl3(g)": -0.0053, "Al(Me-amd)Cl2(g)": 0.0052}, "left_after_its_purge": {"Cl*": 8.2, "Cu*": 6.5, "CH3NC(CH)N*": 2.6, "CH3N*": 1.3, "N*": 1.1, "NH*": 0.21}, "change_in_solids": {"Cu(s)": 0.065}}, {"dose": "H2", "gases_given_off_less_taken_up": {"CH3CHNCH3(g)": 0.021, "H2(g)": -0.019, "HCN(g)": 0.018}, "left_after_its_purge": {"Cl*": 8.2, "Cu*": 6.5, "CH3NC(CH)N*": 2.6, "CH3N*": 1.3, "N*": 1.1, "NH*": 0.22}, "change_in_solids": {"Cu(s)": 0.02}}], "atoms_still_piling_up_in_each_cycle": {"C": 0.022, "N": 0.0098}}, "simulated_window_up_to_400_°C": {"rev-vdW-DF2": "none", "r²SCAN+rVV10": "none", "optB88-vdW": "none", "RPBE": "none", "agreement": "No functional has one.", "rev-vdW-DF2, if every adsorbate crowds every other": "none", "rev-vdW-DF2, if a metal atom can join or leave the film with one halogen, as at a kink": "none", "self-limited growth, without the window's other conditions": {"rev-vdW-DF2": "125 to 150 and 375 °C", "r²SCAN+rVV10": "75 to 125 °C", "optB88-vdW": "none", "RPBE": "200 to 225 and 325 to 350 °C"}}}